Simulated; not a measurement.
{"formula": "CsRb2PuBr6", "space_group": "P2_1/c", "property": "magnetic ordering temperature, exchange couplings and magnons", "method": {"name": "r²SCAN+U (U = 1 eV on Pu) fit to collinear orders' energies, with a classical Monte Carlo", "program": "The DFT code and UppASD 6.0.2", "known_error": "Our tests had too few crystals with such spins to give its error."}, "notes": ["These values belong to the calculated collinear order, which may well not be the real one, and another order would have others.", "The couplings are from the energies of collinear orders, with the relaxed crystal held. 13 runs were made, in cells of up to 40 atoms. The k-meshes have 8 to 12 points.", "The remaining notes are on the crystal's structure and ground state.", "With spin–orbit coupling a gap in r²SCAN+U is usually too narrow, so it needn't be nearer the real one than the gap without.", "r²SCAN+U can choose the wrong magnetic order, or give one to a crystal that really has none."], "caution": "Some of these results are doubtful; see the notes after them.", "structure": {"cell": {"a": 8.191, "b": 8.978, "c": 14.654, "beta": 128.11}, "sites": [["Cs", "2a", 0, 0, 0], ["Rb", "4e", 0.2647, 0.0756, 0.734], ["Pu", "2d", 0.5, 0, 0.5], ["Br", "4e", 0.1268, 0.0843, 0.2762], ["Br", "4e", 0.2595, 0.6649, 0.0476], ["Br", "4e", 0.4439, 0.2367, 0.0957]], "relaxed_in": "r²SCAN+U (U = 1 eV on Pu)", "starting_structure": "a calculated one from the Alexandria database"}, "values": {"curie_temperature_K": null}, "ground_state": {"method": "r²SCAN+U", "program": "dft", "energy_above_hull_meV_per_atom": 24, "magnetic_order": "ferromagnetic", "kind_of_order_is_decided_in_this_method": false}, "notes_on_the_results": {"notes": ["The fit is too poor for any of the figures below to be given as a value. Such a misfit comes from couplings of more than two spins, from orbitals that are filled differently in different orders, or from longer couplings than could be fitted.", "They are fitted to E = −Σ J e·e over pairs of unit vectors, so a positive J favours parallel spins. There are 4 couplings, out to 9.0 Å, which take in those of longer bonds. Of the couplings, 2 are too small to tell from none, and taken as none. The fit misses the energies by 0.00 meV per spin, where those energies span 0.03 meV per spin. The spins are Pu 5.0 μB, by the orders' net moments. Spin–orbit coupling is left out, and the functional describes the f moments of Pu badly, so what follows may be far from the truth.", "No coupling reaches 0.01 meV, so its spins are as good as free, and there are no values.", "The remaining notes are on the crystal's structure and ground state.", "The ground state's moments on plutonium are the spins alone, without the orbital moments that spin–orbit coupling brings. The real moments on plutonium, and their order, may be quite different, or they may vanish.", "The magnetic order is undecided, since the lowest states are too close to rank with confidence. The spins lie 8.2 Å or more apart and hardly couple, so they would be paramagnetic at all but the lowest temperatures."]}, "run_times": {"this_property": ["r²SCAN+U single point, 12 runs (spin-polarised): from 33 s (20 atoms, 12 k-points) to 1.9 min (40 atoms, 9 k-points) on 16 vCPUs, summing to 14 min.", "r²SCAN+U single point (20 atoms, 12 k-points, spin-polarised): 3.1 min on 4 vCPUs (Intel Xeon).", "Together these used 3.9 vCPU-hours."]}}